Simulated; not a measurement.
{"formula": "Zr2TiNi2Pd2As4", "space_group": "Pm", "property": "band gap", "method": {"name": "HSE06, without phonons or spin–orbit coupling", "program": "dft", "known_error": "In our tests HSE06 closed several narrow gaps, of up to 0.3 eV, and an optical one of 0.75 eV. A zero can also be false where the real crystal has a lower symmetry."}, "values": {"band_gap_eV": 0.0}, "structure": {"cell": {"a": 6.469, "b": 3.826, "c": 7.472, "beta": 90.72}, "sites": [["Zr", "1a", 0, 0, 0], ["Zr", "1b", 0.4436, 0.5, 0.5035], ["Ti", "1a", 0.5081, 0, 0.8775], ["Ni", "1b", 0.3401, 0.5, 0.1299], ["Ni", "1b", 0.8215, 0.5, 0.7476], ["Pd", "1a", 0.1216, 0, 0.6215], ["Pd", "1a", 0.6089, 0, 0.2527], ["As", "1a", 0.2117, 0, 0.2987], ["As", "1a", 0.7315, 0, 0.5828], ["As", "1b", 0.2284, 0.5, 0.8263], ["As", "1b", 0.7126, 0.5, 0.053]], "relaxed_in": "r²SCAN", "starting_structure": "a calculated one from the Open Quantum Materials Database"}, "ground_state": {"method": "r²SCAN", "program": "dft", "energy_above_hull_meV_per_atom": 35, "band_gap_eV": 0.0, "magnetic_order": "none"}, "notes_on_the_results": {"notes": ["The valence and conduction bands overlap, by at least 0.54 eV."]}, "run_times": {"this_property": ["HSE06 single point with band energies (11 atoms, 105 k-points, bands at 13 k-points): 51 s on 16 vCPUs (AMD EPYC)."]}}